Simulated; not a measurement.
{"formula": "BaFe4InO7", "space_group": "P2_1", "property": "a calculation that gave no result", "of": {"calculation": "a slab", "settings": {"faces": 3, "most_electrons": 3000, "hybrid_electrons": 1650, "states": true, "thickness": 12, "hybrid": true}, "face": "(0 1 1)", "cut": "2 of 2"}, "method": {"name": "a slab, for the crystal as relaxed in r²SCAN+U (U = 2.5 eV on Fe)", "program": "dft"}, "notes": ["The remaining notes are on the crystal's structure and ground state.", "In our tests on oxides, the gap in r²SCAN with a U missed measured ones by 0.5 eV on average, and was about as often too wide as too narrow.", "r²SCAN+U can choose the wrong magnetic order, or give one to a crystal that really has none.", "With a U, an order of the d orbitals can distort a crystal far more than it really does."], "caution": "Some of these results are doubtful; see the notes after them.", "structure": {"cell": {"a": 6.211, "b": 8.991, "c": 6.247, "beta": 90.75}, "sites": [["Ba", "2a", 0.2363, 0, 0.271], ["Fe", "2a", 0.0023, 0.8733, 0.758], ["Fe", "2a", 0.2441, 0.6266, 0.9932], ["Fe", "2a", 0.2646, 0.6269, 0.5052], ["Fe", "2a", 0.4774, 0.8704, 0.7836], ["In", "2a", 0.2495, 0.2472, 0.7424], ["O", "2a", 0.0285, 0.7572, 0.4761], ["O", "2a", 0.0565, 0.2245, 0.0253], ["O", "2a", 0.2264, 0.4961, 0.7418], ["O", "2a", 0.2456, 0.0065, 0.7157], ["O", "2a", 0.2622, 0.5044, 0.2616], ["O", "2a", 0.4615, 0.7773, 0.0614], ["O", "2a", 0.4673, 0.2286, 0.466]], "relaxed_in": "r²SCAN+U (U = 2.5 eV on Fe)", "starting_structure": "a calculated one from the Materials Cloud three-dimensional crystals database, as copied in the data set Massive Atomic Diversity"}, "ground_state": {"method": "r²SCAN+U", "program": "dft", "energy_above_hull_meV_per_atom": 41, "magnetic_order": "ferrimagnetic"}, "notes_on_the_results": {"notes": ["Those differ slightly, which adds to the error of any difference between the runs, and can by itself fail a check.", "The slab of (0 1 1) gave no values. A run needed more time or memory than it was given.", "The remaining notes are on the crystal's structure and ground state.", "The crystal's relaxation began in space group F-43m with 13 atoms in the primitive cell, and didn't keep that symmetry.", "The lowest calculated mixture of competing phases rests on the fitted energy of Fe, with which that metal's compounds are usually off by 0.1 eV for each of its atoms, and seldom by over 0.3. Alloys and other metal-rich compounds of Fe are left out in r²SCAN+U, and one of them might lower the mixture."]}, "run_times": {"this_calculation": ["The learned potential PET-OMat, first guess at the structure, which DFT may not use (26 atoms): 8 s on 4 vCPUs (AMD EPYC).", "The learned potential PET-OMat, screening and relaxations of candidate slabs, 4 runs: from 62 s (at most 96 atoms, 1 face) to 4.7 min (at most 96 atoms, 11 faces) on 16 vCPUs (Intel Xeon), summing to 9.3 min.", "r²SCAN+U single point, with its SCF unconverged, 4 runs (spin-polarised, cell with vacuum): from 37 min (104 atoms, 8 k-points) to 76 min (78 atoms, 45 k-points) on 32 vCPUs, summing to 3.6 h.", "r²SCAN+U single point, with its SCF unconverged, 2 runs (78 atoms, 8 k-points, spin-polarised, cell with vacuum): 27 to 54 min each on 16 vCPUs (Intel Xeon).", "r²SCAN+U single point, out of memory, 2 runs (spin-polarised, cell with vacuum): 8 s (104 atoms, 8 k-points) and 14 s (78 atoms, 45 k-points) on 32 vCPUs.", "r²SCAN+U single point, out of memory (78 atoms, 8 k-points, spin-polarised, cell with vacuum): 10 s on 16 vCPUs (Intel Xeon).", "r²SCAN+U relaxation in a fixed cell, 5 runs (spin-polarised): from 46 s (26 atoms, 48 k-points, 7 steps) to 7.4 min (52 atoms, 6 k-points, cell with vacuum, 7 steps) on 16 vCPUs, summing to 18 min.", "r²SCAN+U single point, 9 runs (spin-polarised): from 13 s (26 atoms, 48 k-points) to 9.0 min (26 atoms, 585 k-points) on 16 vCPUs, summing to 18 min.", "r²SCAN+U single point with band energies, 2 runs (78 atoms, 12 k-points, bands at 20 k-points, spin-polarised, cell with vacuum): 2.7 to 7.9 min each on 16 vCPUs.", "r²SCAN+U single point with band energies (26 atoms, 24 k-points, bands at 1 k-point, spin-polarised): 56 s on 4 vCPUs (Intel Xeon).", "HSE06 single point with band energies, 2 runs (26 atoms, 24 k-points, bands at 1 k-point, spin-polarised): 1.7 to 4.6 min each on 16 vCPUs (Intel Xeon).", "PBEsol+U single point, 2 runs (26 atoms, 8 k-points, spin-polarised): 22 to 26 s each on 4 vCPUs (AMD EPYC).", "PBEsol+U search for the lowest filling of the orbitals (26 atoms, 8 k-points, spin-polarised, light settings): 4.1 min on 4 vCPUs (AMD EPYC).", "HSE06 single point, with its SCF unconverged, 2 runs (52 atoms, 4 k-points, spin-polarised, cell with vacuum): 5.9 to 8.6 min each on 16 vCPUs (AMD EPYC).", "HSE06 single point, 2 runs (52 atoms, 4 k-points, spin-polarised, cell with vacuum): 2.7 to 4.2 h each on 16 vCPUs (Intel Xeon).", "r²SCAN+U single point, 3 runs (78 atoms, spin-polarised, cell with vacuum): from 23 min (8 k-points) to 58 min (45 k-points) on 32 vCPUs, summing to 2.3 h.", "Together these used 340 vCPU-hours."]}}